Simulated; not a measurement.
{"formula": "La7Sn3C2", "space_group": "Cmmm", "property": "Bader charges", "method": {"name": "r²SCAN, with Bader's analysis of the density", "program": "our DFT code", "known_error": "In our tests on over 100 crystals, our DFT code's and VASP's mean charges of an element differed by 0.01 e in the median, and by about 0.3 e at most, in perchlorates, where our DFT code's match a calculation with all the electrons."}, "notes": ["Sites are numbered by element in the order of the structure's list, and are given only where an element's atoms differ by 0.05 e or more.", "A Bader charge is not an oxidation state: in a salt it's usually smaller, and in an alloy it also counts how the atoms share the space.", "Our own script averages the atoms' charges, and gives any maximum of the density on a bond between two like atoms of a non-metal or metalloid to those atoms.", "Electrons between the atoms, as in an electride, count as an atom's unless the density has a maximum there.", "The values leave out spin–orbit coupling."], "values": {"mean_charges_e": {"La": 1.34, "Sn": -1.81, "C": -1.97}, "charges_of_unlike_sites_e": {"La1": 1.27, "La2": 1.36, "La3": 1.36, "La4": 1.33, "Sn1": -1.99, "Sn2": -1.72}, "mean_basin_volumes_Å3": {"La": 25.0, "Sn": 46.1, "C": 17.4}}, "structure": {"cell": {"a": 5.263, "b": 26.17, "c": 5.055}, "sites": [["La", "2a", 0, 0, 0], ["La", "4i", 0, 0.2013, 0], ["La", "4i", 0, 0.3966, 0], ["La", "4j", 0, 0.0956, 0.5], ["Sn", "2c", 0.5, 0, 0.5], ["Sn", "4j", 0, 0.3113, 0.5], ["C", "4i", 0, 0.1061, 0]], "relaxed_in": "r²SCAN", "starting_structure": "a calculated one from the Alexandria database"}, "ground_state": {"method": "r²SCAN", "program": "our DFT code", "energy_above_hull_meV_per_atom": 48, "magnetic_order": "none"}, "run_times": {"this_property": ["Our DFT code, r²SCAN single point with Bader charges (12 atoms, 240 k-points): 44 s on 4 vCPUs (AMD EPYC)."]}}